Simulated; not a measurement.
{"formula": "Na2LaCeTi4O12", "space_group": "C2", "property": "relaxed structure and formation energy", "method": {"name": "r²SCAN+U (U = 1 eV on Ce and 1.4 eV on Ti)", "program": "dft", "known_error": "On oxides and halides of Ce and uranium in our tests, it missed measured formation enthalpies by 0.04 eV per atom on average."}, "notes": ["A learned potential took the relaxation's first steps, and DFT finished it. No distortion of lower symmetry was looked for, except any that an order of spins or orbitals brings, so the crystal may be unstable against one.", "The hull is built from a list of measured and predicted phases of these elements, in the same method. Most of those were relaxed by a learned potential and then loosely by DFT, which in a few left the potential's cell as it was.", "The energies of the metals with a U, and of O₂, F₂ and Cl₂, each have a shift that is fitted to measured formation enthalpies.", "A label such as Ti1 counts that element's sites, in the structure's order.", "The formation energy is relative to bcc Na, double hcp La, Ce's fitted energy, Ti's fitted energy and O₂'s fitted energy.", "Our list of phases has no other structure of this formula, so none was compared.", "The relaxed crystal is itself among the listed phases, one from the Materials Project.", "The electrons with a U may settle in several states, and this is the lowest that a search found in this cell. The moment on Ce is the spin alone, without the orbital moment, which opposes the spin and is usually larger.", "In our tests on UO₂, CeO₂ and CeF₃, the gap in r²SCAN+U was about 1 to 3 eV too narrow (against the measured gaps in Chen and Kaltsoyannis, J. Phys. Chem. C 126, 11426, 2022; Lukens et al., Chemical Science, 2023; and Itoh et al., Journal of Luminescence, 2009).", "r²SCAN+U can choose the wrong magnetic order, or give one to a crystal that really has none."], "caution": "Some of these results are doubtful; see the notes after them.", "structure": {"cell": {"a": 9.425, "b": 5.464, "c": 9.463, "beta": 109.56}, "sites": [["Na", "4c", 0.2502, 0, 0.2487], ["La", "2a", 0, 0.5007, 0], ["Ce", "2b", 0, -0.0004, 0.5], ["Ti", "4c", 0.1257, 0.0009, 0.8744], ["Ti", "4c", 0.1267, 0.4992, 0.3764], ["O", "2a", 0, 0.9442, 0], ["O", "2b", 0, 0.4368, 0.5], ["O", "4c", 0, 0.28, 0.7789], ["O", "4c", -0.0002, 0.7803, 0.7191], ["O", "4c", 0.2492, 0.0568, 0.7487], ["O", "4c", 0.2497, 0.7199, 0.5293], ["O", "4c", 0.2494, 0.7234, 0.9725]], "relaxed_in": "r²SCAN+U (U = 1 eV on Ce and 1.4 eV on Ti)", "before_relaxation": {"source": "a calculated one from the Materials Project", "space_group": "C2", "cell": {"a": 9.483, "b": 5.5, "c": 9.521, "beta": 109.57}, "sites": [["Na", "4c", 0.2498, 0, 0.2488], ["La", "2a", 0, 0.4997, 0], ["Ce", "2b", 0, 0.0009, 0.5], ["Ti", "4c", 0.1259, 0.0012, 0.8744], ["Ti", "4c", 0.1275, 0.4986, 0.3766], ["O", "2a", 0, 0.9398, 0], ["O", "2b", 0, 0.4268, 0.5], ["O", "4c", 0.0002, 0.2821, 0.7811], ["O", "4c", 0.0003, 0.7843, 0.7142], ["O", "4c", 0.2494, 0.058, 0.7485], ["O", "4c", 0.2493, 0.7185, 0.5301], ["O", "4c", 0.2492, 0.7231, 0.9722]]}}, "values": {"formation_energy_eV_per_atom": -3.318, "energy_above_hull_meV_per_atom": 14, "band_gap_eV": 0.85, "density_g_per_cm3": 5.12, "volume_Å3_per_atom": 11.48, "magnetic_order": "ferromagnetic", "kind_of_order_is_decided_in_this_method": false, "net_moment_μB_per_formula_unit": 1.0, "dimensions_of_bonding": 3, "is_polar": true, "nearest_neighbours_Å": {"Ti–O": 1.94, "Ce–O": 2.39, "La–O": 2.42, "Na–O": 2.42}, "neighbours": {"Na": "12 O (3 at 2.42 and 9 at 2.73 to 3.07 Å) [distorted NaO₁₂ cuboctahedron]", "La": "12 O (3 at 2.42 and 9 at 2.74 to 3.07 Å) [distorted LaO₁₂ cuboctahedron]", "Ce": "9 O (3 at 2.39, 2 at 2.73 and 4 at 2.74 Å) [3 more O at 3.05 to 3.07 Å]", "Ti1 and Ti2": "6 O at 1.94 to 1.97 Å [TiO₆ octahedron]", "O1": "2 Ti at 1.96 Å (162° apart), 2 La at 2.42 and 3.04 Å and 2 Na at 2.73 Å", "O2 and O4": "2 Ti at 1.96 to 1.97 Å (160 to 161° apart), 1 Ce at 2.39 Å and 2 Na at 2.74 to 2.75 Å", "O3": "2 Ti at 1.96 Å (161° apart), 1 La at 2.42 Å and 2 Na at 2.73 and 2.75 Å", "O5": "2 Ti at 1.95 Å (162° apart), 2 Na at 2.42 and 3.04 Å, 1 Ce at 2.73 Å and 1 La at 2.75 Å", "O6": "2 Ti at 1.94 and 1.95 Å (161° apart), 1 Na at 2.42 Å and 2 Ce at 2.74 Å", "O7": "2 Ti at 1.95 Å (162° apart), 2 Na at 2.42 and 3.02 Å and 2 La at 2.74 Å"}, "shortest_distances_of_other_pairs_Å": {"Ce–Ti": 3.32, "La–Ti": 3.32, "Na–Ti": 3.33, "Ti–Ti": 3.83, "Na–La": 3.85, "Na–Ce": 3.86}, "lowest_mixture_of_other_formulas": [{"formula": "NaCeTi2O6", "space_group": "Pmn2_1", "share_of_atoms": 0.5, "formation_energy_eV_per_atom": -3.319, "structure_is_by_analogy": true}, {"formula": "NaLaTi2O6", "space_group": "Pmc2_1", "share_of_atoms": 0.5, "formation_energy_eV_per_atom": -3.346, "structure_is_from": "our own calculations"}], "energy_above_that_mixture_meV_per_atom": 14}, "notes_on_the_results": {"notes": ["Another state ties with parallel spins, which are shown by convention.", "The lowest orders that were compared lie within 1 meV per magnetic atom of each other, so in this method the crystal would order only below about 10 K, if at all, unless other pairs of spins couple more strongly.", "Through its 12 O, Na shares faces with 3 La, 3 Ce and 8 Ti, and corners with 12 Na. Through its 12 O, La shares faces with 6 Na and 8 Ti, and corners with 6 La and 4 Ce. Through its 9 O, Ce shares faces with 6 Na and 2 Ti, edges with 6 Ti, and corners with 4 La and 4 Ce. Through its 6 O, Ti1 shares faces with 4 Na and 3 La, an edge with 1 Ce, and corners with 6 Ti (Ti–O–Ti 161 to 162°). Through its 6 O, Ti2 shares faces with 4 Na, 1 La and 1 Ce, edges with 2 Ce, and corners with 6 Ti (Ti–O–Ti 160 to 162°).", "The magnetic order is undecided, since the lowest states are too close to rank with confidence.", "Occupations of the f and d shells' natural orbitals, out of 1 for each spin, with U = 1 eV on Ce and 1.4 eV on Ti: Ce, majority 0.96, 0.03, 0.02 × 3, 0.01 × 2 and minority 0.03, 0.02 × 2, 0.01 × 4; Ti1, 0.29 × 2, 0.17 × 3 in both spins; Ti2, 0.29 × 2, 0.18, 0.17 × 2 in both spins.", "Whether the band gap is direct is left open, since the calculated cell is nearly 2 copies of a smaller one, whose bands it folds together."]}, "run_times": {"relaxation_and_ground_state": ["The learned potential PET-MAD, first guess at the structure, which DFT may not use (20 atoms): 10 s on 4 vCPUs (AMD EPYC).", "r²SCAN+U single point, 5 runs (20 atoms): from 28 s (24 k-points, spin-polarised, light settings) to 88 s (50 k-points, spin-polarised) on 4 vCPUs (Intel Xeon), summing to 4.3 min.", "r²SCAN+U single point, 11 runs (spin-polarised): from 18 s (20 atoms, 64 k-points, light settings) to 2.1 min (40 atoms, 32 k-points, light settings) on 16 vCPUs, summing to 12 min.", "r²SCAN+U search for the lowest filling of the orbitals, 2 runs (20 atoms, 15 k-points, spin-polarised, light settings): 31 to 36 s each on 4 vCPUs (Intel Xeon).", "r²SCAN+U relaxation (20 atoms, 81 k-points, spin-polarised, 10 steps): 4.7 min on 16 vCPUs (Intel Xeon).", "r²SCAN+U single point with band energies, 2 runs (20 atoms, 196 k-points, spin-polarised): 55 s (bands at 5 k-points) and 2.0 min (bands at 162 k-points) on 16 vCPUs (Intel Xeon).", "Together these used 5.7 vCPU-hours."]}}